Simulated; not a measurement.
{"formula": "CaYAgTe3", "space_group": "Cmcm", "property": "a calculation that gave no result", "of": {"calculation": "band gap's change with temperature"}, "method": {"name": "the non-adiabatic theory of Allen, Heine and Cardona, with r²SCAN's electrons and harmonic phonons from displaced atoms in a supercell", "program": "VASP 6.6.1, and our DFT code for the ground state and the response to a field"}, "notes": ["The remaining notes are on the crystal's structure and ground state.", "r²SCAN+rVV10 puts Cu's and Ag's filled d levels too high, so such a compound's gap is typically 0.6 to 1.1 eV too narrow, and can close.", "With spin–orbit coupling a gap in r²SCAN+rVV10 is usually too narrow, so it needn't be nearer the real one than the gap without."], "structure": {"cell": {"a": 4.303, "b": 14.41, "c": 11.321}, "sites": [["Ag", "4c", 0, 0.4754, 0.25], ["Ca", "4c", 0, 0.7655, 0.25], ["Y", "4a", 0, 0, 0], ["Te", "4c", 0, 0.099, 0.25], ["Te", "8f", 0, 0.3542, 0.0611]], "relaxed_in": "r²SCAN+rVV10", "starting_structure": "a calculated one from the Alexandria database"}, "ground_state": {"method": "r²SCAN+rVV10", "program": "our DFT code", "energy_above_hull_meV_per_atom": 27, "magnetic_order": "none"}, "notes_on_the_results": {"notes": ["In r²SCAN it has an imaginary phonon, of 2i meV, away from Γ, so there are no harmonic vibrations to average over. So soft a mode depends on the functional and the meshes, and needn't mean that the crystal distorts. That phonon's wave vector is (0, 1, 0), in the reciprocal axes of the cell that is given.", "The vibrations are calculated without rVV10, in the cell that was relaxed with it, so this may come from the calculation and not from the crystal."]}, "run_times": {"this_calculation": ["Our DFT code, r²SCAN single point (12 atoms, 80 k-points): 9 s on 4 vCPUs (AMD EPYC).", "Our DFT code, r²SCAN DFPT permittivity and Born charges with their ground state (12 atoms, 80 k-points, 240-point k-mesh for the density and further k-points of its own for the field's response): 2.0 min on 16 vCPUs (AMD EPYC).", "The learned potential PET-OMAD, relaxation, and quasi-harmonic phonons in supercells (12-atom unit cell): 2.2 min on 4 vCPUs (AMD EPYC).", "Our DFT code, r²SCAN+rVV10 single point, 7 runs (12 atoms, 108 k-points): 13 to 44 s each on 4 vCPUs, summing to 3.1 min.", "Our DFT code, r²SCAN+rVV10 single point with band energies, 7 runs (12 atoms, 24 k-points, bands at 55 k-points): 7 to 13 s each on 16 vCPUs (AMD EPYC), summing to 69 s.", "The learned potential PET-MAD, relaxation, and quasi-harmonic phonons in supercells (12-atom unit cell): 2.5 min on 4 vCPUs (AMD EPYC)."]}}